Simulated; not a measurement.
{"formula": "Gd3OsO7", "space_group": "Amm2", "property": "refractive index and optical absorption", "method": {"name": "r²SCAN by independent particles, moved to HSE06's gap, without excitons, local fields, phonons or spin–orbit coupling", "program": "dft", "known_error": "We have no test on magnets, and in our tests on 54 other crystals with direct gaps over 1.2 eV, it missed the refractive index measured below the gap by 3% on average."}, "notes": ["In a magnet one shift for all transitions is crude, and those within an ion's own shell, which colour many such crystals, are missing. If p, d or f levels of Os form a band edge, spin–orbit coupling mixes them, which can brighten a weak or forbidden transition, though not one that parity forbids, and can shrink the spread between polarisations. r²SCAN misplaces the f levels of Gd, so the transitions from or to them are unreliable.", "Spin–orbit coupling, which is left out, may change the gap and this spectrum.", "The onsets share the error of HSE06's gap. In our one test on a magnet of a 4d or 5d metal HSE06's gap was about 2 eV wider than the measured one, and in 44 magnetic insulators of 3d metals it missed by 0.7 eV on average.", "Coordinates of k are in the reciprocal axes of the conventional cell.", "The remaining notes are on the crystal's structure and ground state.", "With spin–orbit coupling a gap in r²SCAN is usually too narrow, so it needn't be nearer the real one than the gap without.", "The magnetic orders were compared without spin–orbit coupling, which is strong on Os, and can change which is lowest.", "r²SCAN can choose the wrong magnetic order, or give one to a crystal that really has none."], "caution": "Some of these results are doubtful; see the notes after them.", "values": {"refractive_index_at_long_wavelengths": 2.24, "electronic_permittivity": 5.03, "refractive_index_at_589_nm": 2.38, "refractive_index_at_589_nm_by_polarisation": {"along a": 2.53, "along b": 2.29, "along c": 2.29}, "birefringence_at_long_wavelengths": 0.12, "birefringence_at_589_nm": 0.246, "abbe_number": null, "onset_of_direct_absorption_at_1_per_μm_eV": 2.63, "onset_above_band_gap_eV": 0.31, "onset_of_direct_absorption_at_10_per_μm_eV": 2.92, "direct_absorption_at_589_nm_per_μm": 0, "efficiency_of_an_ideal_solar_cell_0.5_μm_thick_by_direct_absorption_percent": 8.5}, "structure": {"cell": {"a": 7.419, "b": 10.627, "c": 7.418}, "sites": [["Gd", "4c", 0.2484, 0, 0], ["Gd", "4d", 0, 0.2243, 0.3165], ["Gd", "4e", 0.5, 0.2307, 0.7282], ["Os", "4c", 0.251, 0, 0.525], ["O", "2a", 0, 0, 0.4508], ["O", "2b", 0.5, 0, 0.6043], ["O", "4d", 0, 0.1337, 0.0443], ["O", "4e", 0.5, 0.132, 0.9978], ["O", "8f", 0.2148, 0.126, 0.718], ["O", "8f", 0.2869, 0.1283, 0.3416]], "relaxed_in": "r²SCAN", "starting_structure": "a calculated one from the Materials Project"}, "ground_state": {"method": "r²SCAN", "program": "dft", "energy_above_hull_meV_per_atom": 0, "magnetic_order": "ferrimagnetic", "kind_of_order_is_decided_in_this_method": false}, "notes_on_the_results": {"notes": ["Every transition is moved up by 1.22 eV, which makes the least direct gap 2.51 eV, as in HSE06. The band gap in HSE06 is 2.32 eV, and without phonons nothing is absorbed between the two.", "The transition across r²SCAN's least direct gap, at the zone-boundary point k = (0, 0.5, 0.5), is forbidden or nearly so: its Kane energy 2|p|²/m is under 0.01 eV. No transition at that point up to 3.0 eV higher has a mean Kane energy of 1 eV.", "Some polarisation reaches 1 per μm at 2.59 eV, and at 2.76 eV all of them do, a spread of 0.16 eV. By axis, it is first reached at 2.60 eV along a, 2.76 eV along b and 2.62 eV along c.", "Up to 10 eV, the mean ε₂, smoothed, has peaks of 4.2 at 3.0 eV and 3.6 at 5.2 eV.", "The mean index rises by 0.2006 from 656 to 486 nm, for an Abbe number of 6.9, which doesn't count, since the crystal absorbs at or near those wavelengths.", "Sunlight (AM1.5G) offers 8.7 mA/cm² above the band gap of 2.32 eV, of which a film 500 nm thick on a mirror, with no reflection at its front, absorbs 4.6 by direct transitions. With only the radiative loss of a perfect absorber with that gap, a film's efficiency would be 8.5%.", "The order of its spins splits polarisations that the given structure makes alike, so the spread of the onsets is unsure, and the birefringence may owe something to that order.", "The remaining notes are on the crystal's structure and ground state.", "The crystal's relaxation began in space group Cmcm with 22 atoms in the primitive cell, and didn't keep that symmetry.", "The magnetic order is undecided, since the lowest states are too close to rank with confidence.", "Without a U, the gap in r²SCAN of a compound with moments on an open d shell can be several times too narrow."]}, "run_times": {"this_property": ["HSE06 single point with band energies (22 atoms, 36 k-points, bands at 9 k-points, spin-polarised): 2.8 min on 16 vCPUs (AMD EPYC).", "r²SCAN single point with independent-particle optics, 2 runs (22 atoms, 144 k-points, spin-polarised): 5.0 min (1 k-point for the optics, 111 empty bands) and 56 min (146 empty bands) on 16 vCPUs (AMD EPYC).", "Together these used 17 vCPU-hours."]}}